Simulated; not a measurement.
{"series": "A molecule breaks one of a surface atom's bonds (the etchant: HF; the proton's relay: HF; the surface: amorphous Si₂N₂O with 1.7 NH₂, 3.4 OH and 3.4 NH per nm²; the site: 1; the atom's end groups: F; the atom's bonds to the solid: 3; the kind of bond: one to the solid)", "what_changes": "the bond", "about": "These values are gathered from the members' own records, and the series may have further members that aren't given here. A pair of members is compared in the methods that have both. The methods disagree on it if two put it in opposite orders, each by more than any stated margin, and it's otherwise too close to tell if one is within that margin. Signs are counted likewise. A percentage is null where the mean size is within the margin. Agreement between methods doesn't show that they're right.", "quantities": [{"quantity": "the adsorption energy, in eV", "methods_and_checks": ["Plane-wave PAW DFT on slabs in VASP 6.6.1, with no zero-point terms. A learned potential proposed the structures, r²SCAN+rVV10 converged them, and any other method is a single point on those. Where 17 saddles from the same search were set against experiments, mostly for small molecules on silicon and metals, r²SCAN+rVV10's energy from the gas was off by 0.38 eV on average (70% of their mean size), and too low in 16. Against seven measured activation energies of eliminations from silanes, halodisilanes and germanes in the gas, r²SCAN+rVV10 with zero-point terms was off by 0.18 eV on average (8%), and missed our mark on the changes between like reactions (0.28 eV off, or about 100% of their mean size). On those molecules ωB97M-V (7%) and CCSD(T) (5%) met our marks. The highest step of one atom's removal didn't predict the measured activation energies of eight whole etches of Si and SiO₂, and missed our mark. Three of those, all by halogens or their atoms, had a stage for which no path to a stable product was found, and the other five were off by 0.8 eV on average (about 80%). These checks, and any counts of repeated searches, are from calculations in our DFT code, another code. The quickest 26 of 28 steps that were searched afresh in both codes had the same sort of outcome, though in one a search found only a part of the path. Their r²SCAN+rVV10 barriers and other energies differed by a mean 0.018 eV (under 2%), and by at most 0.05 eV but for two reaction energies (0.13 and 0.28 eV), whose searches probably found different products. The other 2 weren't compared. RPBE has no dispersion term, so can put a state that dispersion binds, as it does a large adsorbed molecule, far too high. The methods' agreement is therefore also counted without it."], "members": [{"member": "to *NH (a back bond)", "note": "Its own record lists a doubt. Its path starts with one bond already parted, for which no saddle was located. In its adsorbed complex a proton is shared or has passed to a base.", "r²SCAN+rVV10": -1.73, "HSE06-D3(BJ)": -1.59, "rev-vdW-DF2": -1.64, "RPBE": -0.97}, {"member": "to *O (a back bond)", "note": "Its own record lists a doubt.", "r²SCAN+rVV10": -1.78, "HSE06-D3(BJ)": -1.61, "rev-vdW-DF2": -1.69, "RPBE": -1.01}], "agreement": {"margin": 0.03, "all methods but RPBE": {"on_each_member's_sign": {"agree": 2, "disagree": 0}, "on_each_pair's_order": {"agree": 0, "disagree": 0, "too_close_to_tell": 1}}, "all methods": {"on_each_member's_sign": {"agree": 2, "disagree": 0}, "on_each_pair's_order": {"agree": 0, "disagree": 0, "too_close_to_tell": 1}}, "HSE06-D3(BJ) against r²SCAN+rVV10": {"on_each_member's_sign": {"agree": 2, "disagree": 0}, "on_each_pair's_order": {"agree": 0, "disagree": 0, "too_close_to_tell": 1}, "mean_difference": 0.155, "mean_absolute_difference_as_percent_of_the_mean_size": 8.8, "mean_absolute_difference_in_changes_between_members_as_percent_of_their_mean_size": 60.0}, "rev-vdW-DF2 against r²SCAN+rVV10": {"on_each_member's_sign": {"agree": 2, "disagree": 0}, "on_each_pair's_order": {"agree": 1, "disagree": 0}, "mean_difference": 0.09, "mean_absolute_difference_as_percent_of_the_mean_size": 5.1, "mean_absolute_difference_in_changes_between_members_as_percent_of_their_mean_size": 0.0}, "RPBE against r²SCAN+rVV10": {"on_each_member's_sign": {"agree": 2, "disagree": 0}, "on_each_pair's_order": {"agree": 1, "disagree": 0}, "mean_difference": 0.765, "mean_absolute_difference_as_percent_of_the_mean_size": 43.6, "mean_absolute_difference_in_changes_between_members_as_percent_of_their_mean_size": 20.0}}}, {"quantity": "the reaction energy, in eV", "methods_and_checks": ["Plane-wave PAW DFT on slabs in VASP 6.6.1, with no zero-point terms. A learned potential proposed the structures, r²SCAN+rVV10 converged them, and any other method is a single point on those. Where 17 saddles from the same search were set against experiments, mostly for small molecules on silicon and metals, r²SCAN+rVV10's energy from the gas was off by 0.38 eV on average (70% of their mean size), and too low in 16. Against seven measured activation energies of eliminations from silanes, halodisilanes and germanes in the gas, r²SCAN+rVV10 with zero-point terms was off by 0.18 eV on average (8%), and missed our mark on the changes between like reactions (0.28 eV off, or about 100% of their mean size). On those molecules ωB97M-V (7%) and CCSD(T) (5%) met our marks. The highest step of one atom's removal didn't predict the measured activation energies of eight whole etches of Si and SiO₂, and missed our mark. Three of those, all by halogens or their atoms, had a stage for which no path to a stable product was found, and the other five were off by 0.8 eV on average (about 80%). These checks, and any counts of repeated searches, are from calculations in our DFT code, another code. The quickest 26 of 28 steps that were searched afresh in both codes had the same sort of outcome, though in one a search found only a part of the path. Their r²SCAN+rVV10 barriers and other energies differed by a mean 0.018 eV (under 2%), and by at most 0.05 eV but for two reaction energies (0.13 and 0.28 eV), whose searches probably found different products. The other 2 weren't compared. RPBE has no dispersion term, so can put a state that dispersion binds, as it does a large adsorbed molecule, far too high. The methods' agreement is therefore also counted without it."], "members": [{"member": "to *NH (a back bond)", "note": "Its own record lists a doubt. In its adsorbed complex a proton is shared or has passed to a base.", "r²SCAN+rVV10": -1.37, "HSE06-D3(BJ)": -1.17, "rev-vdW-DF2": -1.15, "RPBE": -0.72}, {"member": "to *O (a back bond)", "note": "Its own record lists a doubt. It's to the lowest product found. The path's own is -0.73 eV in r²SCAN+rVV10.", "r²SCAN+rVV10": -0.85, "HSE06-D3(BJ)": -0.71, "rev-vdW-DF2": -0.74, "RPBE": -0.55}], "agreement": {"margin": 0.03, "all methods but RPBE": {"on_each_member's_sign": {"agree": 2, "disagree": 0}, "on_each_pair's_order": {"agree": 1, "disagree": 0}}, "all methods": {"on_each_member's_sign": {"agree": 2, "disagree": 0}, "on_each_pair's_order": {"agree": 1, "disagree": 0}}, "HSE06-D3(BJ) against r²SCAN+rVV10": {"on_each_member's_sign": {"agree": 2, "disagree": 0}, "on_each_pair's_order": {"agree": 1, "disagree": 0}, "mean_difference": 0.17, "mean_absolute_difference_as_percent_of_the_mean_size": 15.3, "mean_absolute_difference_in_changes_between_members_as_percent_of_their_mean_size": 11.5}, "rev-vdW-DF2 against r²SCAN+rVV10": {"on_each_member's_sign": {"agree": 2, "disagree": 0}, "on_each_pair's_order": {"agree": 1, "disagree": 0}, "mean_difference": 0.165, "mean_absolute_difference_as_percent_of_the_mean_size": 14.9, "mean_absolute_difference_in_changes_between_members_as_percent_of_their_mean_size": 21.2}, "RPBE against r²SCAN+rVV10": {"on_each_member's_sign": {"agree": 2, "disagree": 0}, "on_each_pair's_order": {"agree": 1, "disagree": 0}, "mean_difference": 0.475, "mean_absolute_difference_as_percent_of_the_mean_size": 42.8, "mean_absolute_difference_in_changes_between_members_as_percent_of_their_mean_size": 67.3}}}]}